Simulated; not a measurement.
{"formula": "HfTiO4", "space_group": "P-1", "property": "point defect", "of": {"defect": "V on Hf's site"}, "method": {"name": "HSE06 supercell at one k-point, with the atoms relaxed from where r²SCAN left them after a search in PBEsol, and corrected for its size, with r²SCAN's changes of energy in a larger supercell of 192 atoms", "program": "VASP 6.6.1, with our DFT code for the band gap and the permittivities, and pydefect 0.10.1 for the correction", "known_error": "Twelve levels of V to Ni in five semiconductors, none an oxide or halide, lay 0.2 eV too near the valence band on average and up to 0.75; those tests had no larger supercell and no relaxation in the hybrid."}, "notes": ["Charges from +1 to −3 were calculated, in a supercell of 96 atoms whose images lie 10.7 Å apart. There, at one mean-value k-point, away from Γ, VASP relaxed 48 defect structures with PBEsol, and then, with r²SCAN, the best at each charge that the defect held. A relaxation stops, often at its first step in the second functional, once it is predicted to gain under 4 meV more in the first or 8 meV in the second, and that gain is counted. One that runs out of steps may have up to 50 meV left. The size correction (after Kumagai and Oba) uses a static permittivity of 18 to 30 by axis.", "Where V has a partly filled d or f shell, its levels are less sure, since its starting structures and spins come from semilocal functionals, and a hybrid too can misplace such a shell.", "Only the nearest neighbours are listed, so longer bonds may be left out.", "The remaining notes are on the crystal's structure and ground state.", "In a wide-gap oxide of Ti, V, Nb, Ta, Mo or W, the gap in r²SCAN is typically 0 to 15% below the measured edge of absorption, by our tests."], "caution": "Some of these results are doubtful; see the notes after them.", "values": {"host_band_gap_eV": 4.95, "stable_charges": [1, 0, -1, -2, -3], "further_charges_may_be_stable": true, "transition_levels": [{"charges": "+1/0", "above_valence_band_eV": 2.02, "below_conduction_band_eV": 2.93}, {"charges": "0/-1", "above_valence_band_eV": 2.52, "below_conduction_band_eV": 2.43}, {"charges": "-1/-2", "above_valence_band_eV": 4.09, "below_conduction_band_eV": 0.87}, {"charges": "-2/-3", "above_valence_band_eV": 4.1, "below_conduction_band_eV": 0.85}], "capture_of_a_carrier": {"charge_before": -1, "captures": "hole", "zero_phonon_line_eV": 2.52, "relaxation_energy_eV": 1.0, "mean_phonon_energy_meV": 78, "huang_rhys_factor": 12.9, "classical_barrier_to_nonradiative_capture_eV": 0.58, "emission_peak_if_radiative_eV": 1.53, "emission_width_at_300_K_eV": 0.69}}, "structure": {"cell": {"a": 4.88, "b": 5.021, "c": 5.354, "alpha": 94.65, "beta": 92.22, "gamma": 94.22}, "sites": [["Hf", "2i", 0.0248, 0.2801, 0.2184], ["Ti", "2i", 0.473, 0.2427, 0.6911], ["O", "2i", 0.218, 0.0831, 0.8826], ["O", "2i", 0.2474, 0.5915, 0.0779], ["O", "2i", 0.2557, 0.524, 0.5628], ["O", "2i", 0.291, 0.0434, 0.3849]], "relaxed_in": "r²SCAN", "starting_structure": "an ordered model of a disordered alloy, made by putting other elements into a structure from the Materials Project or the Crystallography Open Database and relaxing it with the learned potential PET-OMat"}, "ground_state": {"method": "r²SCAN", "program": "our DFT code", "energy_above_hull_meV_per_atom": 16, "magnetic_order": "none"}, "notes_on_the_results": {"notes": ["VASP then relaxed the perfect cell and six of the defect's structures in HSE06, on the same lattice. The perfect cell's atoms moved by up to 0.02 Å, which gained 0.07 eV, and the defect's structures were given the same moves beforehand. The valence-band top is the perfect cell's highest level, moved by r²SCAN's step from its k-point to the true top. The gap of 4.95 eV is HSE06's by our DFT code on r²SCAN's structure, plus the 0.04 eV by which relaxing widened it at the cell's k-point. These values leave out spin–orbit coupling, which hardly changes the ground state's gap.", "With r²SCAN, VASP also relaxed the states that are stable or nearly so in a larger supercell, of 192 atoms whose images lie 13.5 Å apart, and corrected them likewise. That changed their energies by +0.06 eV at +1, 0.00 eV at 0, −0.02 eV at −1 and +0.02 eV at −2. HSE06 wasn't run in that cell, and its energies at those charges are given the same changes.", "As the Fermi level rises through the gap, the defect's charge goes from +1 to 0, then −1, then −2, then −3. (+1/0) lies 2.02 eV above the valence-band top and 2.93 eV below the conduction-band bottom. (0/−1) lies 2.52 eV above the valence-band top and 2.43 eV below the conduction-band bottom. (−1/−2) lies 4.09 eV above the valence-band top and 0.87 eV below the conduction-band bottom. (−2/−3) lies 4.10 eV above the valence-band top and 0.85 eV below the conduction-band bottom.", "Counting from the valence-band top, the study from r²SCAN's energies, in HSE06's gap of 4.91 eV on r²SCAN's structure, has (+1/0) at 2.43 eV; (0/−1) at 2.85 eV; (−1/−2) at 3.93 eV.", "At a charge of +1, it has 6 O at 1.72 to 2.20 Å, where Hf had 7 O at 2.04 to 2.33 Å (of which 1 O is now 2.94 Å away). At a charge of 0, with one unpaired electron and 89% of the atoms' spin on one V, it has 6 O at 1.77 to 2.10 Å, where Hf had 7 O at 2.04 to 2.33 Å (of which 1 O is now 2.96 Å away). At a charge of −1, with two unpaired electrons and 94% of the atoms' spin on one V, it has 6 O at 1.99 to 2.19 Å, where Hf had 7 O at 2.04 to 2.33 Å (of which 1 O is now 3.00 Å away), and lies 0.3 Å off the site. At a charge of −2, with three unpaired electrons and 90% of the atoms' spin on one V, it has 6 O at 2.08 to 2.26 Å, where Hf had 7 O at 2.04 to 2.33 Å (of which 1 O is now 2.95 Å away), and lies 0.3 Å off the site. At a charge of −3, with two unpaired electrons and 68% of the atoms' spin on one V, it has 6 O at 2.08 to 2.26 Å, where Hf had 7 O at 2.04 to 2.33 Å (of which 1 O is now 2.94 Å away), and lies 0.3 Å off the site.", "At a charge of −3 the run of a structure that isn't among the stable ones in r²SCAN didn't finish soundly, and is left out.", "The defect's own relaxation in HSE06 gained 0.04 eV at +1, 0.01 eV at 0, 0.02 eV at −1, 0.11 eV at −2 and 0.75 eV at −3.", "At a charge of −1 the defect can capture a hole from the valence-band top, which frees 2.52 eV. The atoms then move, by 1.9 amu^½ Å in mass-weighted distance, and give 1.00 eV to phonons, so the emission peaks at 1.53 eV. Of that relaxation, 0.28 eV is the correction for the cell's size, mostly for the ions' polarisation beyond it. The motion and its forces are only those within the cell. By the forces that set off that motion, the phonons' mean energy is 78 meV, and so the Huang–Rhys factor is 13. That makes the band 0.66 eV wide at half its height in the cold, and 0.69 eV at 300 K. The two states' parabolas cross 0.58 eV up, which is the classical barrier to capture without light. Any error in HSE06's gap passes into these energies. Stiff modes rule the phonons' mean energy, so the Huang–Rhys factor is a lower bound. This isn't the light of a transition within V's own d or f shells, which wasn't calculated. In our one test, HSE06 put the emission of C in GaN 0.6 eV too low.", "The charge −2 is stable by only 0.01 eV, which is within this method's error, so it may not be stable at all. In the study in r²SCAN, the last electron at a charge of −3 is bound hardly more deeply, if at all, than one that traps itself in the perfect crystal, which gains 0.62 eV with its self-interaction avoided. So it may belong or pass to the host, and that charge may not be stable. In such a compound of Ti, HSE06's gap may be too wide as well as too narrow, and the levels' depths err with it."]}, "run_times": {"this_property": ["Our DFT code, r²SCAN single point (12 atoms, 80 k-points): 9 s on 4 vCPUs (Intel Xeon 6975P-C).", "Our DFT code, HSE06 single point with band energies (12 atoms, 48 k-points, bands at 8 k-points): 93 s on 16 vCPUs (AMD EPYC).", "Our DFT code, r²SCAN single point with band energies (12 atoms, 160 k-points, bands at 4 k-points): 17 s on 4 vCPUs (Intel Xeon 6975P-C).", "Our DFT code, r²SCAN DFPT Γ-point phonons, permittivity and Born charges with their ground state (12 atoms, 80 k-points, further k-points of its own for the field's response): 1.7 min on 4 vCPUs (Intel Xeon Platinum 8488C).", "pydefect, finite-size charge corrections, 57 runs: 2 to 4 s each on 4 vCPUs, summing to 2.1 min.", "Its runs, timed or not, include those on the perfect crystal, and the semilocal search for the defect's structures."]}}